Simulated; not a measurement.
{"formula": "Sc3Cu2Ag3", "space_group": "P-62m", "property": "orbital make-up of the electronic states", "method": {"name": "r²SCAN, with Löwdin's projections of the states", "program": "our DFT code", "known_error": "In our tests on 61 crystals, our DFT code and VASP agreed within 0.05 eV on a centre and 1 point on a share nine times in ten, but another choice of orbitals often changes a share by 10 to 60% of itself, and typically moves a centre by 0.1 eV, or by 0.3 for an early metal's d and 0.7 for a metal's p."}, "notes": ["Our DFT code projects the states on free atoms' orbitals, made orthogonal by Löwdin's method, and our own script averages over energy, so counts and shares are approximate.", "A shell's centre is the mean energy of the middle 80% of its filled states, over all its element's atoms, and its marks are the means around their 10% and 90% points. Its count includes its share of the bonds, so a formally empty shell has one too.", "Energies are from the Fermi level, and states are counted down to −12 eV, or −17 for Sc 3d. A shell may have gaps between its marks, so its centre is a mean and needn't be a level. Weight in a distant band can pull a mark far out, and the centre too.", "Densities of states are of both spins, and are converged to about 5%, except beside narrow peaks and in dips. Those at the Fermi level are averaged over about 0.1 eV, so beside a steep edge they take in its tail.", "The rest of the states lies in shells that aren't named, such as most elements' outer s, or in no orbital, as between the atoms. Most metals' empty p shells aren't projected on, so their neighbours' counts and shares take in part of that weight.", "The d shell of Sc is wide enough to take in part of the neighbours' states, so its weight in the filled states and at the Fermi level can be too high."], "structure": {"cell": {"a": 7.05, "c": 3.341}, "sites": [["Sc", "3f", 0.4125, 0, 0], ["Cu", "2d", "1/3", "2/3", 0.5], ["Ag", "3g", 0.7652, 0, 0.5]], "relaxed_in": "r²SCAN", "starting_structure": "a calculated one from the Alexandria database"}, "values": {"filled_shells": {"Sc 3d": {"electrons_per_atom": 1.9, "centre_eV": -1.95, "lower_mark_eV": -5.2, "upper_mark_eV": -0.2}, "Cu 3d": {"electrons_per_atom": 9.7, "centre_eV": -3.53, "lower_mark_eV": -4.4, "upper_mark_eV": -3.1}, "Ag 4d": {"electrons_per_atom": 9.8, "centre_eV": -5.2, "lower_mark_eV": -5.9, "upper_mark_eV": -4.0}}, "states_at_the_fermi_level_per_eV_per_atom": 0.54, "mean_states_per_eV_per_atom_in_ranges_from_the_fermi_level": {"−1.5 to 0 eV": 0.46, "−0.3 to 0 eV": 0.67, "0 to 0.3 eV": 0.59, "0 to 1.5 eV": 0.8}, "shares_at_the_fermi_level_percent": {"Sc 3d": 62, "Ag 4d": 4, "Cu 3d": 3, "the rest": 32}, "states_at_the_fermi_level_per_eV_per_atom_of_its_element": {"Sc 3d": 0.88, "Cu 3d": 0.062, "Ag 4d": 0.052}}, "ground_state": {"method": "r²SCAN", "program": "our DFT code", "energy_above_hull_meV_per_atom": 48, "magnetic_order": "none"}, "notes_on_the_results": {"notes": ["Within 1.5 eV of the Fermi level the density of states, per eV and atom and averaged over about 0.1 eV, is highest (1.27) at +0.90 eV. It stays above half of that from +0.38 to +1.38 eV. Within 1.5 eV of the Fermi level it is lowest (0.32) at −0.90 eV."]}, "run_times": {"this_property": ["Our DFT code, r²SCAN single point with density of states (8 atoms, 396 k-points, 2,420-point k-mesh for the density of states): 2.4 min on 4 vCPUs (Intel Xeon)."]}}